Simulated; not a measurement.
{"series": "Guests put into the same voids of amorphous TaB₂, in which only the guest changes", "guest": "Al", "host": "amorphous TaB₂", "what": "One extra Al atom, put in turn into each cell's roomiest void and the roomiest that lies 4.5 Å or more from that, and the lowest way that was found out of the place in which it comes to rest. That can be the site of a host atom, which it has pushed away. These are single hops, often uphill or with neighbours moving too, and not a path across the film.", "method": "Plane-wave PAW DFT in our DFT code, in neutral cells at the host's own lattice, with a Gaussian smearing of 0.1 eV and no vibrational terms. r²SCAN relaxed the atoms to about 0.025 eV/Å, and ran climbing-image elastic bands to 0.06, at the one k-point (¼, ¼, ¼) and without the program's default test that a top has only one unstable direction. Its energies are single points with a search for lower electronic states, on a shifted 2×2×2 mesh, with a smooth cutoff centred on 510 eV, and are extrapolated to no smearing. PBEsol and RPBE have the same structures, scaled to the host's volume in that functional, with no relaxation or search of their own, so a very low barrier can come out negative. They start from r²SCAN's state, or for a foreign guest from V to Ni afresh, with a moment on it.", "search": "The learned potential PET-MAD-S 1.6 let the guest fall, up to six times, to any lower state that it found within 2 Å or behind a barrier under 0.3 eV. It then pulled it in up to 16 directions until it rested in a well 2 Å or more away, and relaxed up to six of those paths. r²SCAN ran up to four of the lowest. From r²SCAN's start, another learned potential then made bands to up to 32 points around the guest, and r²SCAN ran up to three of the lowest. Where r²SCAN met a lower start, both searches proposed again from there, for up to six rounds in all. r²SCAN's lowest band from the last start that moves the guest 1.8 Å or more is given, with any that ends in a well preferred.", "definitions": "The solution energy is the cell's with the guest, less the host's and that of an atom of the guest's element. Where the host relaxed to a lower state once the guest was taken out, that state is the reference (host_settled_by_eV). The barrier is the path's top over its start, and the top over the element is the sum of those two. Any settling of the glass along the path counts in its top and end. An element's reference is its crystal, relaxed in each functional: face-centred cubic Al. A rate is (kT/h) exp(−barrier/kT), with that prefactor assumed, for a guest that is already at the start. It ignores the hop back, and so is no rate of diffusion. Neighbours lie within 0.45 Å of the sum of the two covalent radii. Charges and volumes are Bader's, and are null where the program warned of unstable basins at or beside the guest, and for Be, whose charges proved erratic. Moments are Hirshfeld's, and in a host that is otherwise no magnet a small one on the cell alone may be an artefact. atoms_near lists those within 3.6 Å of the guest, by their x, y and z from it in Å. band is at the one k-point, and gives each image's distance of the guest from its start in Å, and its energy in eV. Of the other bands, an unfinished one was usually stopped as too high, so its top is no saddle, and one to no well ends under 0.05 eV below its top. band's_warnings are the program's own codes. estimated_change_at_a_relaxed_volume_eV comes from the pressures and the bulk modulus, and isn't included in any value.", "lab_check": "This missed its check. It rests on three loose measurements of Cu's activation energy, with a mark of 25% on average. The last probably includes the energy of solution, and our mean top over the element is 58% under it. We found no value that we could use for amorphous Ta–N, Ta–Si–N, Ti–Si–N, W–N or a carbide. In 32 scored cases in metallic glasses the same barrier was on average 53% off, and too low in all. So these single hops' barriers and rates shouldn't be taken for those of long-range diffusion. No solution energy was checked.", "known_errors": "Sites differ, so in nitrides and carbides a case's mean solution energy has a standard error of about 0.24 eV (34% of its typical size), and its mean barrier one of 0.23 eV (18%). In other hosts those are 0.16 eV (26%) and 0.18 eV (16%). A missed path leaves a barrier too high, and a missed site leaves a solution energy too high and usually its barrier too low. A settling of the glass that no run exposed counts as binding, and leaves a solution energy too low. The later rounds of the search lowered the first round's top by over 0.1 eV in 161 of 791 voids. In 5% of hops the motion across the top is chiefly the host's, so the barrier of the guest's own step may differ. In 15 cases, a search twice as hard from another seed moved 90 solution energies by a mean of 0.24 eV (31% of their mean size): 22 down and 14 up by over 0.1 eV, and at worst by 2.0. It moved 88 barriers by a mean of 0.29 eV (22% of their mean size): 22 down and 24 up by over 0.1 eV, and at worst by 2.5. It moved those 15 cases' mean barriers by a mean of 0.16 eV (12% of their mean size). Going from the one k-point to the mesh moved 1309 barriers of voids and vacancies by a mean of 0.05 eV (5% of their mean size), and a 3×3×3 mesh then moved 16 voids' barriers by a mean of 0.02 eV (1% of their mean size). VASP's r²SCAN, on the same structures, differed from 23 barriers by a mean of 0.005 eV (0.5% of their mean size). The test of a top's order left 13 voids' barriers unchanged, 12 of them in metallic glasses. Three more, in trial cells of nitrides, gave no comparison, as the repeat found a lower start. No larger cell was tried.", "the_host": {"cells": "3 periodic cells with no surface, chosen from four or five for a low energy and no strong Bragg peak, though so small a cell can be partly ordered or demixed. Learned potentials quenched them from the melt (NEP89, under 1 GPa, at about 40 K/ps). The learned PET-MAD-S 1.6 annealed each briefly and kept whichever of 520 or more local disturbances, swaps of unlike atoms among them, lowered it, and r²SCAN relaxed it to about zero stress. Such a glass can still settle further, and a deposited film can be more porous, less pure or crystalline.", "atoms_in_a_cell": {"B": 80, "Ta": 40}, "in_r²SCAN_without_spin": {"density_g_cm3": 11.28, "one_cell's_rough_bulk_modulus_GPa": 250, "states_at_the_Fermi_level_per_eV_and_atom": 0.24, "mean_Bader_charges_e": {"B": -0.72, "Ta": 1.44}}}, "over_the_voids": {"solution_energy_eV": {"count": 6, "mean": {"r²SCAN": 0.51, "PBEsol": 0.24, "RPBE": 0.51}, "r²SCAN's_range": [-0.69, 1.59], "r²SCAN's_standard_error": 0.3, "methods'_agreement_beyond_0.05_eV": {"on_each_member's_sign": {"agree": 6, "disagree": 0}, "on_each_pair's_order": {"agree": 14, "disagree": 0, "too_close_to_tell": 1}}}, "barrier_eV": {"count": 6, "mean": {"PBEsol": 2.14, "RPBE": 1.94}, "r²SCAN's_range": [1.24], "r²SCAN's_standard_error": 0.32, "methods'_agreement_beyond_0.05_eV": {"on_each_member's_sign": {"agree": 6, "disagree": 0}, "on_each_pair's_order": {"agree": 15, "disagree": 0}}}, "top_over_the_element_eV": {"count": 6, "mean": {"r²SCAN": 2.63, "PBEsol": 2.38, "RPBE": 2.45}, "r²SCAN's_range": [1.91, 3.24], "r²SCAN's_standard_error": 0.23, "methods'_agreement_beyond_0.05_eV": {"on_each_member's_sign": {"agree": 6, "disagree": 0}, "on_each_pair's_order": {"agree": 13, "disagree": 0, "too_close_to_tell": 2}}}}, "voids": [{"cell": 1, "solution_energy_eV": {"r²SCAN": 0.66, "PBEsol": 0.34, "RPBE": 0.62}, "barrier_eV": {"r²SCAN": 2.34, "PBEsol": 2.35, "RPBE": 2.14}, "top_over_the_element_eV": {"r²SCAN": 3.0, "PBEsol": 2.69, "RPBE": 2.76}, "end_over_start_eV": {"r²SCAN": 0.96, "PBEsol": 1.14, "RPBE": 0.93}, "log10_of_the_hop's_rate_per_s": {"100 °C": {"r²SCAN": -18.7, "PBEsol": -18.8, "RPBE": -16.0, "spread": 2.8}, "400 °C": {"r²SCAN": -4.4, "PBEsol": -4.4, "RPBE": -2.9, "spread": 1.5}}, "in_r²SCAN": {"start's_distance_from_the_void_Å": 0.6, "at_the_start": {"neighbours": {"B": {"count": 8, "shortest_Å": 2.1, "mean_Å": 2.28}, "Ta": {"count": 6, "shortest_Å": 2.54, "mean_Å": 2.97}}, "charge_e": 2.33, "volume_Å³": 4.0, "moment_μB": 0.0, "atoms_near": "B -1.96 0.33 0.66; B -0.85 0.09 1.99; B 2.16 -0.16 0.22; B -1.93 -1.10 -0.45; B 1.52 -1.74 0.23; B 0.16 1.28 -1.99; B 1.63 0.98 1.44; B -1.14 1.72 1.32; Ta 1.40 -0.92 -1.91; B 0.53 2.26 1.13; Ta 1.05 -1.23 2.42; Ta 2.00 2.01 -0.71; Ta -2.31 0.75 -1.80; B -0.36 0.08 -3.08; Ta -0.30 -3.12 -0.26; Ta -0.73 3.10 -0.78; Ta -2.16 -1.86 1.84; B -3.43 -0.21 -0.04"}, "host_atoms_displaced_over_1_Å_at_the_start": {}, "rise_in_the_cell's_pressure_on_insertion_GPa": 1.46, "estimated_change_at_a_relaxed_volume_eV": {"solution_energy": -0.03, "barrier": -0.06}, "at_the_top": {"neighbours": {"B": {"count": 5, "mean_Å": 2.16}, "Ta": {"count": 5, "shortest_Å": 2.69, "mean_Å": 2.9}}, "charge_e": 2.01, "volume_Å³": 5.5, "moment_μB": 0.0}, "moving_most_across_the_top": "the guest", "at_the_end": {"neighbours": {"B": {"count": 7, "shortest_Å": 2.13, "mean_Å": 2.29}, "Ta": {"count": 4, "shortest_Å": 2.67, "mean_Å": 2.82}}, "charge_e": 2.14, "volume_Å³": 4.9, "moment_μB": 0.0}, "jump_Å": 2.59, "neighbours_left_behind": 9, "other_atoms_that_moved_over_1_Å": ["Ta 2.3"], "band": [[0.0, 0.0], [0.1, 0.13], [0.4, 0.67], [0.8, 1.72], [1.6], [2.3, 1.45], [2.6, 0.64]], "other_bands'_tops_eV": ["2.48", "3.36", "3.31 (unfinished)", "3.36 (unfinished)"], "proposed_paths_that_gave_no_band": 1, "moved_with_spin": false, "rise_in_the_cell's_pressure_from_start_to_top_GPa": 1.04}}, {"cell": 1, "doubts": ["Some of these results are doubtful; see the notes after them."], "solution_energy_eV": {"r²SCAN": 0.54, "PBEsol": 0.19, "RPBE": 0.56}, "barrier_eV": {"r²SCAN": 1.5, "PBEsol": 1.5, "RPBE": 1.32}, "top_over_the_element_eV": {"r²SCAN": 2.03, "PBEsol": 1.69, "RPBE": 1.88}, "end_over_start_eV": {"r²SCAN": 0.93, "PBEsol": 1.12, "RPBE": 0.83}, "log10_of_the_hop's_rate_per_s": {"100 °C": {"r²SCAN": -7.3, "PBEsol": -7.4, "RPBE": -5.0, "spread": 2.4}, "400 °C": {"r²SCAN": 1.9, "PBEsol": 1.9, "RPBE": 3.3, "spread": 1.4}}, "in_r²SCAN": {"start's_distance_from_the_void_Å": 0.5, "at_the_start": {"neighbours": {"B": {"count": 8, "shortest_Å": 2.1, "mean_Å": 2.22}, "Ta": {"count": 6, "shortest_Å": 2.82, "mean_Å": 2.96}}, "charge_e": 2.38, "volume_Å³": 3.7, "moment_μB": 0.0, "atoms_near": "B 1.75 -0.50 1.05; B 0.61 0.72 -1.88; B -1.23 0.10 1.85; B -2.19 0.30 0.33; B 0.59 2.08 -0.58; B -1.78 -0.77 -1.13; B 0.40 -0.71 2.10; B -0.56 -2.06 -1.06; B 0.05 1.04 2.50; Ta 2.62 0.65 -0.82; Ta -1.48 1.58 -1.86; Ta -1.14 2.42 1.05; Ta -1.93 -1.95 0.91; B 1.51 -0.63 -2.49; Ta 1.27 -2.76 0.30; B 0.89 -2.32 -2.04; Ta 1.70 2.32 1.58; B 3.21 -1.28 0.42; B -0.06 -2.38 2.58; Ta -0.68 -1.16 -3.28; B 3.26 0.17 1.45"}, "host_atoms_displaced_over_1_Å_at_the_start": {}, "rise_in_the_cell's_pressure_on_insertion_GPa": 1.0, "estimated_change_at_a_relaxed_volume_eV": {"solution_energy": -0.01, "barrier": -0.04}, "at_the_top": {"neighbours": {"B": {"count": 6, "shortest_Å": 2.08, "mean_Å": 2.24}, "Ta": {"count": 5, "shortest_Å": 2.71, "mean_Å": 2.85}}, "charge_e": 2.19, "volume_Å³": 4.7, "moment_μB": 0.0}, "moving_most_across_the_top": "B, 3.0 Å from the guest", "at_the_end": {"neighbours": {"B": {"count": 6, "shortest_Å": 2.1, "mean_Å": 2.27}, "Ta": {"count": 6, "shortest_Å": 2.59, "mean_Å": 2.9}}, "charge_e": 2.11, "volume_Å³": 4.9, "moment_μB": 0.0}, "jump_Å": 2.65, "neighbours_left_behind": 8, "other_atoms_that_moved_over_1_Å": ["B 2.3", "B 2.2", "B 1.0"], "band": [[0.0, 0.0], [0.2, 0.28], [0.4, 0.68], [0.5, 0.96], [0.5], [0.5, 0.73], [0.6, 0.23], [0.9, 0.74], [1.7, 1.12], [2.5, 0.81], [2.6, 0.71]], "band's_warnings": ["neb_end_point"], "other_bands'_tops_eV": ["2.25 (unfinished)", "2.53 (unfinished)", "3.30 (unfinished)"], "moved_with_spin": false, "rise_in_the_cell's_pressure_from_start_to_top_GPa": 1.0}, "notes_on_the_results": {"doubts": ["The motion across the top is chiefly that of other atoms, so the barrier of the hopping atom's own step may differ."]}}, {"cell": 2, "doubts": ["Some of these results are doubtful; see the notes after them."], "solution_energy_eV": {"r²SCAN": 1.59, "PBEsol": 1.44, "RPBE": 1.56}, "barrier_eV": {"r²SCAN": 1.65, "PBEsol": 1.6, "RPBE": 1.48}, "top_over_the_element_eV": {"r²SCAN": 3.24, "PBEsol": 3.04, "RPBE": 3.05}, "end_over_start_eV": {"r²SCAN": 1.06, "PBEsol": 1.06, "RPBE": 0.96}, "log10_of_the_hop's_rate_per_s": {"100 °C": {"r²SCAN": -9.4, "PBEsol": -8.7, "RPBE": -7.1, "spread": 2.3}, "400 °C": {"r²SCAN": 0.8, "PBEsol": 1.2, "RPBE": 2.0, "spread": 1.2}}, "host_settled_by_eV": {"r²SCAN": 0.55}, "in_r²SCAN": {"start's_distance_from_the_void_Å": 0.3, "at_the_start": {"neighbours": {"B": {"count": 7, "shortest_Å": 2.03, "mean_Å": 2.17}, "Ta": {"count": 5, "shortest_Å": 2.54, "mean_Å": 2.72}}, "charge_e": 2.23, "volume_Å³": 3.9, "moment_μB": 0.0, "atoms_near": "B -1.64 0.16 1.18; B 0.57 1.40 -1.46; B 1.04 -1.64 0.86; B -2.10 -0.25 -0.47; B -0.67 -1.41 1.58; B 1.66 1.53 0.29; B 1.89 0.04 1.31; Ta 2.03 -0.78 -1.31; Ta -1.78 1.93 -0.43; Ta 0.08 1.71 2.12; Ta -0.62 -2.62 -0.59; B 0.54 2.83 -0.44; Ta -1.07 0.03 -2.71; B -2.47 -1.41 -1.52; B -2.31 1.62 1.85; B 1.71 -2.98 -0.14; B 1.17 1.24 -3.06; B 0.16 -2.02 -2.87; Ta 1.01 -0.94 3.24"}, "host_atoms_displaced_over_1_Å_at_the_start": {"B": 3, "Ta": 1}, "rise_in_the_cell's_pressure_on_insertion_GPa": 2.26, "estimated_change_at_a_relaxed_volume_eV": {"solution_energy": -0.12, "barrier": -0.09}, "at_the_top": {"neighbours": {"B": {"count": 4, "shortest_Å": 1.94, "mean_Å": 2.14}, "Ta": {"count": 5, "shortest_Å": 2.47, "mean_Å": 2.81}}, "charge_e": 2.11, "volume_Å³": 4.7, "moment_μB": 0.0}, "moving_most_across_the_top": "the guest", "at_the_end": {"neighbours": {"B": {"count": 4, "shortest_Å": 1.99, "mean_Å": 2.17}, "Ta": {"count": 5, "shortest_Å": 2.51, "mean_Å": 2.63}}, "charge_e": 2.02, "volume_Å³": 4.7, "moment_μB": 0.0}, "jump_Å": 2.06, "neighbours_left_behind": 7, "other_atoms_that_moved_over_1_Å": ["B 2.7", "B 1.0"], "band": [[0.0, 0.0], [0.0, 0.39], [0.1, 0.89], [0.2, 0.99], [0.2, 0.46], [0.1, 0.77], [0.0, 1.03], [0.1, 1.18], [0.3, 1.06], [1.2, 1.54], [2.1, 1.05]], "other_bands'_tops_eV": ["1.64", "2.12", "2.27 (unfinished)", "2.52 (unfinished)", "2.54 (unfinished)"], "moved_with_spin": false, "rise_in_the_cell's_pressure_from_start_to_top_GPa": 0.94}, "notes_on_the_results": {"doubts": ["The host settled by 0.6 eV around this guest, so its cell is no longer quite the one that other guests met."]}}, {"cell": 2, "took_the_site_of_a_host_atom": "B", "solution_energy_eV": {"r²SCAN": -0.69, "PBEsol": -0.98, "RPBE": -0.62}, "barrier_eV": {"PBEsol": 3.52, "RPBE": 3.08}, "top_over_the_element_eV": {"PBEsol": 2.54}, "end_over_start_eV": {"PBEsol": 3.07, "RPBE": 2.64}, "log10_of_the_hop's_rate_per_s": {"100 °C": {"r²SCAN": -31.0, "PBEsol": -34.7, "RPBE": -28.7, "spread": 6.0}, "400 °C": {"r²SCAN": -11.2, "PBEsol": -13.2, "RPBE": -9.9, "spread": 3.3}}, "in_r²SCAN": {"start's_distance_from_the_void_Å": 1.8, "at_the_start": {"neighbours": {"B": {"count": 3, "shortest_Å": 2.09, "mean_Å": 2.22}, "Ta": {"count": 7, "shortest_Å": 2.65, "mean_Å": 2.8}}, "charge_e": 2.02, "volume_Å³": 5.2, "moment_μB": 0.0, "atoms_near": "B -0.35 1.64 -1.25; B 1.03 0.78 1.81; B -0.15 -2.08 1.05; Ta 0.94 -2.06 -1.38; Ta 1.91 -1.29 1.32; B -0.59 2.58 0.31; Ta -2.37 1.18 0.36; B -0.32 1.81 1.96; Ta -0.87 -0.40 2.66; Ta -1.51 -0.21 -2.44; Ta 1.59 2.42 0.08; B -1.54 -2.12 -1.27; B -2.71 -1.04 -0.52; B -2.51 -1.04 1.21; B 2.73 -0.82 -0.83; Ta 1.73 0.70 -2.37; B 2.93 0.78 -0.38; B -1.59 -2.48 1.95; B 0.94 -3.35 0.67"}, "host_atoms_displaced_over_1_Å_at_the_start": {"B": 7}, "rise_in_the_cell's_pressure_on_insertion_GPa": 1.61, "estimated_change_at_a_relaxed_volume_eV": {"solution_energy": -0.04, "barrier": -0.22}, "at_the_top": {"neighbours": {"B": {"count": 3, "shortest_Å": 1.98, "mean_Å": 2.17}, "Ta": {"count": 5, "shortest_Å": 2.37, "mean_Å": 2.77}}, "charge_e": 1.94, "volume_Å³": 5.7, "moment_μB": 0.0, "atoms_near": "B 1.24 -0.39 1.49; B 0.05 0.15 -2.07; Ta -2.31 -0.26 -0.47; Ta 1.96 1.26 -0.68; B -0.02 0.46 2.42; B -1.39 2.21 0.36; Ta -0.66 -1.70 1.94; B -0.35 2.12 1.78; Ta -1.20 2.07 -1.96; Ta 2.09 -2.42 0.68; B -2.28 -2.38 0.52; B 0.10 -3.33 0.32; B 3.16 -0.50 -1.00; Ta 1.96 1.54 2.37; Ta -2.33 1.13 2.32; B -2.93 -1.10 1.60; Ta 0.72 3.47 0.18; B 2.52 -0.93 2.39"}, "moving_most_across_the_top": "the guest", "at_the_end": {"neighbours": {"B": {"count": 5, "shortest_Å": 2.04, "mean_Å": 2.18}, "Ta": {"count": 7, "shortest_Å": 2.42, "mean_Å": 2.8}}, "charge_e": 2.13, "volume_Å³": 4.4, "moment_μB": 0.0}, "jump_Å": 2.19, "neighbours_left_behind": 5, "other_atoms_that_moved_over_1_Å": ["B 2.4", "B 1.2"], "band": [[0.0, 0.0], [0.1, 0.2], [0.1, 0.49], [0.1, 0.64], [0.1, 0.32], [0.1, 0.3], [0.1, 0.49], [0.7, 2.15], [1.5, 3.39], [1.9, 3.12], [2.2, 2.9]], "other_bands'_tops_eV": ["3.57 (unfinished)", "3.57 (unfinished)", "3.79 (unfinished)"], "proposed_paths_that_gave_no_band": 2, "moved_with_spin": false, "rise_in_the_cell's_pressure_from_start_to_top_GPa": 2.49}}, {"cell": 3, "solution_energy_eV": {"r²SCAN": 0.67, "PBEsol": 0.4, "RPBE": 0.63}, "barrier_eV": {"r²SCAN": 1.24, "PBEsol": 1.28, "RPBE": 1.13}, "top_over_the_element_eV": {"r²SCAN": 1.91, "PBEsol": 1.68, "RPBE": 1.75}, "end_over_start_eV": {"r²SCAN": 0.33, "PBEsol": 0.4, "RPBE": 0.27}, "log10_of_the_hop's_rate_per_s": {"100 °C": {"r²SCAN": -3.9, "PBEsol": -4.4, "RPBE": -2.3, "spread": 2.1}, "400 °C": {"r²SCAN": 3.9, "PBEsol": 3.6, "RPBE": 4.7, "spread": 1.1}}, "in_r²SCAN": {"start's_distance_from_the_void_Å": 0.1, "at_the_start": {"neighbours": {"B": {"count": 6, "shortest_Å": 2.02, "mean_Å": 2.26}, "Ta": {"count": 6, "shortest_Å": 2.57, "mean_Å": 2.83}}, "charge_e": 1.96, "volume_Å³": 5.6, "moment_μB": 0.0, "atoms_near": "B -1.89 -0.64 -0.35; B 1.25 -0.28 1.68; B -0.49 0.04 2.14; B 1.71 -1.52 0.64; B 1.22 -1.75 -1.13; B -1.71 -1.15 1.32; Ta 0.85 1.94 1.45; Ta -0.89 0.05 -2.43; Ta 2.60 0.24 -0.50; B -0.86 2.52 -0.28; Ta -2.36 1.19 1.24; Ta -1.05 -2.68 -0.76; B 1.12 -2.96 0.14; B -3.03 0.26 -1.09; Ta 0.16 -2.29 2.31; B -0.86 2.49 -2.02; B 1.79 0.91 -2.76; B 0.25 -2.21 -2.58; B -0.79 1.59 3.07"}, "host_atoms_displaced_over_1_Å_at_the_start": {}, "rise_in_the_cell's_pressure_on_insertion_GPa": 1.88, "estimated_change_at_a_relaxed_volume_eV": {"solution_energy": -0.05, "barrier": -0.07}, "at_the_top": {"neighbours": {"B": {"count": 3, "shortest_Å": 2.13, "mean_Å": 2.18}, "Ta": {"count": 5, "shortest_Å": 2.49, "mean_Å": 2.78}}, "charge_e": 1.67, "volume_Å³": 7.2, "moment_μB": 0.0}, "moving_most_across_the_top": "B, 2.2 Å from the guest", "at_the_end": {"neighbours": {"B": {"count": 5, "shortest_Å": 2.09, "mean_Å": 2.26}, "Ta": {"count": 4, "shortest_Å": 2.61, "mean_Å": 2.73}}, "charge_e": 1.81, "volume_Å³": 6.7, "moment_μB": 0.0}, "jump_Å": 2.03, "neighbours_left_behind": 8, "other_atoms_that_moved_over_1_Å": ["B 1.9"], "band": [[0.0, 0.0], [0.1, 0.04], [0.5, 0.14], [0.8, 0.29], [0.9, 0.64], [1.1, 1.12], [1.3, 1.22], [1.4, 1.24], [1.6, 0.98], [1.8, 0.55], [2.0, 0.42]], "other_bands'_tops_eV": ["1.79 (unfinished)", "2.35 (unfinished)", "2.56 (unfinished)"], "moved_with_spin": false, "rise_in_the_cell's_pressure_from_start_to_top_GPa": 1.02}}, {"cell": 3, "solution_energy_eV": {"r²SCAN": 0.31, "PBEsol": 0.05, "RPBE": 0.31}, "barrier_eV": {"PBEsol": 2.59, "RPBE": 2.5}, "top_over_the_element_eV": {"PBEsol": 2.64, "RPBE": 2.81}, "end_over_start_eV": {"PBEsol": 2.35, "RPBE": 2.27}, "log10_of_the_hop's_rate_per_s": {"100 °C": {"r²SCAN": -23.6, "PBEsol": -22.1, "RPBE": -20.8, "spread": 2.8}, "400 °C": {"r²SCAN": -7.1, "PBEsol": -6.2, "RPBE": -5.5, "spread": 1.6}}, "in_r²SCAN": {"start's_distance_from_the_void_Å": 0.7, "at_the_start": {"neighbours": {"B": {"count": 5, "mean_Å": 2.22}, "Ta": {"count": 6, "shortest_Å": 2.64, "mean_Å": 2.86}}, "charge_e": 2.24, "volume_Å³": 4.3, "moment_μB": 0.0, "atoms_near": "B -1.72 -0.49 -1.00; B 2.04 -0.34 0.60; B -0.42 0.78 2.04; B 1.34 1.07 1.45; B -0.72 -1.90 -1.36; B -0.32 2.02 -1.46; B -1.14 -0.96 2.17; Ta 2.02 1.45 -0.88; Ta -2.44 0.67 1.05; Ta 1.10 -2.42 0.68; Ta -0.38 0.08 -2.76; B 0.93 -2.24 -1.68; Ta 0.05 2.88 0.78; B -1.79 2.41 -0.44; Ta -2.15 -2.40 0.43; B 1.93 0.12 -2.67; B -1.89 2.03 -2.08; B -2.65 0.34 -2.32; B -0.63 -2.68 2.26; B -3.39 -0.58 -0.99"}, "host_atoms_displaced_over_1_Å_at_the_start": {"B": 2}, "rise_in_the_cell's_pressure_on_insertion_GPa": 1.99, "estimated_change_at_a_relaxed_volume_eV": {"solution_energy": -0.06, "barrier": -0.05}, "at_the_top": {"neighbours": {"B": {"count": 3, "shortest_Å": 2.0, "mean_Å": 2.14}, "Ta": {"count": 6, "shortest_Å": 2.49, "mean_Å": 2.78}}, "charge_e": 2.13, "volume_Å³": 4.8, "moment_μB": 0.0}, "moving_most_across_the_top": "the guest", "at_the_end": {"neighbours": {"B": {"count": 6, "shortest_Å": 2.07, "mean_Å": 2.25}, "Ta": {"count": 5, "shortest_Å": 2.5, "mean_Å": 2.72}}, "charge_e": 2.26, "volume_Å³": 4.1, "moment_μB": 0.0}, "jump_Å": 3.02, "neighbours_left_behind": 8, "other_atoms_that_moved_over_1_Å": ["B 2.3", "B 1.4"], "band": [[0.0, 0.0], [0.1, 0.87], [0.1, 1.11], [0.1, 1.12], [0.1, 1.27], [0.1, 1.72], [0.1, 1.71], [0.8, 2.51], [1.6, 2.79], [2.3, 2.9], [3.0, 2.66]], "other_bands'_tops_eV": ["4.65", "4.07 (unfinished)", "5.09 (unfinished)", "5.81 (unfinished)"], "moved_with_spin": false, "rise_in_the_cell's_pressure_from_start_to_top_GPa": 0.77}}], "run_times": ["a search for paths on the learned potential PET-MAD-S 1.6 (121 atoms): 7,331 s on 16 vCPUs (AMD EPYC).", "r²SCAN relaxations and elastic bands in our DFT code, for a guest in a void, 21 runs (121 atoms): 26 to 82 s each on one H200.", "searches for saddles and their ends with a learned potential, and not DFT, 12 runs (121 atoms): 93 to 231 s each on one shared H100.", "searches for lower electronic states, and single points in r²SCAN, PBEsol and RPBE, in our DFT code, 11 runs (120 to 121 atoms): 26 to 83 s each on one H200.", "a search for paths on the learned potential PET-MAD-S 1.6, 3 runs (121 atoms): 2,184 to 2,986 s each on 4 vCPUs (AMD EPYC).", "r²SCAN relaxation of an element's crystal in our DFT code (1 atoms): 6 s on 8 vCPUs (AMD EPYC).", "PBEsol relaxation of an element's crystal in our DFT code (1 atoms): 5 s on 8 vCPUs (AMD EPYC).", "RPBE relaxation of an element's crystal in our DFT code (1 atoms): 6 s on 8 vCPUs (AMD EPYC)."]}